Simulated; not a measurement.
{"formula": "ZnTe", "space_group": "F-43m", "property": "surface energy and band edges", "of": {"face": "(3 3 1)", "terminations": ["Zn, with Te at 0.35 Å beneath it as cut", "Te, with Zn at 0.35 Å beneath it as cut"]}, "method": {"name": "r²SCAN+rVV10 on a slab", "program": "dft"}, "notes": ["The cut breaks 7.4 Zn–Te (2.63 Å) bonds per nm², for the two new faces together.", "The slab's two sides differ, so its energy and stress are their means, and any pair of numbers is in the order of the terminations.", "The slab is bare and stoichiometric. A learned potential (PET-OMat) chose its cut.", "The values leave out spin–orbit coupling.", "The remaining notes are on the crystal's structure and ground state.", "The gap in r²SCAN+rVV10 is typically 20 to 30% too narrow, by our tests.", "With spin–orbit coupling a gap in r²SCAN+rVV10 is usually too narrow, so it needn't be nearer the real one than the gap without."], "caution": "Some of these results are doubtful; see the notes after them.", "structure": {"cell": {"a": 6.082}, "sites": [["Zn", "4a", 0, 0, 0], ["Te", "4c", 0.25, 0.25, 0.25]], "relaxed_in": "r²SCAN+rVV10", "starting_structure": "a calculated one from the Materials Project", "slab": {"atoms": 30, "thickness_A": 20.9, "surface_cell": {"a": 4.3, "b": 9.62, "gamma": 102.9}}}, "values": {"mean_surface_energy_J_per_m2": null, "ionisation_energy_eV": null, "electron_affinity_eV": null}, "measured": ["The measured electron affinity is 3.53 eV, at room temperature (quoted by Devi et al., Beilstein Journal of Nanotechnology, 2025).", "A measured value depends on the face, and on how clean and flat the surface was."], "ground_state": {"method": "r²SCAN+rVV10", "program": "dft", "energy_above_hull_meV_per_atom": 0, "magnetic_order": "none"}, "notes_on_the_results": {"notes": ["As cut, the slab has an electric field inside, from a polar cut or from charge that passes between its sides, and it wasn't relaxed. Another termination of this face needn't have one. Such a field tilts a slab's levels, and makes its energy depend on its thickness. So its figures are unreliable, and none is given as a value.", "The remaining notes are on the crystal's structure and ground state.", "The crystal's relaxation began in space group P3_1 with 6 atoms in the primitive cell, and ended within 0.03 Å of the higher symmetry of space group F-43m."], "on_the_method": {"known_error": "None applies, since it gives no value."}}, "run_times": {"this_property": ["The learned potential PET-OMat, first guess at the structure, which DFT may not use (2 atoms): 10 s on 4 vCPUs (AMD EPYC).", "The learned potential PET-OMat, screening and relaxations of candidate slabs, 4 runs (at most 128 atoms): from 25 s (1 face) to 33 s (7 faces) on 16 vCPUs, summing to 1.9 min.", "r²SCAN+rVV10 relaxation in a fixed cell, 4 runs (cell with vacuum): from 9 s (20 atoms, 9 k-points, 4 steps) to 16 s (20 atoms, 12 k-points, 4 steps) on 16 vCPUs (AMD EPYC), summing to 51 s.", "r²SCAN+rVV10 single point, 10 runs: from 5 s (4 atoms, 128 k-points) to 45 s (20 atoms, 20 k-points, cell with vacuum) on 4 vCPUs, summing to 2.7 min.", "r²SCAN+rVV10 single point, 10 runs: from 17 s (2 atoms, 3,666 k-points) to 5.2 min (72 atoms, 42 k-points, cell with vacuum) on 16 vCPUs (AMD EPYC), summing to 12 min.", "r²SCAN+rVV10 single point with band energies, 2 runs (cell with vacuum): 27 s (20 atoms, 20 k-points, bands at 26 k-points) and 31 s (28 atoms, 16 k-points, bands at 16 k-points) on 16 vCPUs (AMD EPYC).", "r²SCAN+rVV10 single point with band energies, 2 runs (2 atoms, bands at 1 k-point): 4 s (6×6×6 k-mesh) and 4 s (5×5×5 k-mesh) on 4 vCPUs (AMD EPYC).", "HSE06 single point with band energies (2 atoms, 6×6×6 k-mesh, bands at 3 k-points): 9 s on 16 vCPUs (AMD EPYC).", "HSE06 single point, 2 runs (cell with vacuum): 84 s (14 atoms, 6 k-points) and 3.1 min (20 atoms, 4 k-points) on 16 vCPUs (AMD EPYC).", "Together these used 5.7 vCPU-hours.", "These runs were for 5 cuts of its faces together."]}}